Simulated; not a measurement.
{"formula": "Sc5Cu2Ga5", "space_group": "C2/m", "property": "orbital make-up of the electronic states", "method": {"name": "r²SCAN, with Löwdin's projections of the states", "program": "our DFT code", "known_error": "In our tests on 61 crystals, our DFT code and VASP agreed within 0.05 eV on a centre and 1 point on a share nine times in ten, but another choice of orbitals often changes a share by 10 to 60% of itself, and typically moves a centre by 0.1 eV, or by 0.3 for an early metal's d and 0.7 for a metal's p."}, "notes": ["Our DFT code projects the states on free atoms' orbitals, made orthogonal by Löwdin's method, and our own script averages over energy, so counts and shares are approximate.", "A shell's centre is the mean energy of the middle 80% of its filled states, over all its element's atoms, and its marks are the means around their 10% and 90% points. Its count includes its share of the bonds, so a formally empty shell has one too.", "Energies are from the Fermi level, and states are counted down to −12 eV, or −17 for Sc 3d, Ga 4s and Ga 4p. A shell may have gaps between its marks, so its centre is a mean and needn't be a level. Weight in a distant band can pull a mark far out, and the centre too.", "Densities of states are of both spins, and are converged to about 5%, except beside narrow peaks and in dips. Those at the Fermi level are averaged over about 0.1 eV, so beside a steep edge they take in its tail.", "The rest of the states lies in shells that aren't named, such as most elements' outer s, or in no orbital, as between the atoms. Most metals' empty p shells aren't projected on, so their neighbours' counts and shares take in part of that weight.", "The d shell of Sc is wide enough to take in part of the neighbours' states, so its weight in the filled states and at the Fermi level can be too high."], "values": {"filled_shells": {"Sc 3d": {"electrons_per_atom": 1.8, "centre_eV": -1.63, "lower_mark_eV": -5.3, "upper_mark_eV": -0.3}, "Cu 3d": {"electrons_per_atom": 9.7, "centre_eV": -3.47, "lower_mark_eV": -4.0, "upper_mark_eV": -2.6}, "Ga 4s": {"electrons_per_atom": 1.2, "centre_eV": -6.59, "lower_mark_eV": -8.8, "upper_mark_eV": -2.7}, "Ga 4p": {"electrons_per_atom": 2.7, "centre_eV": -2.42, "lower_mark_eV": -6.1, "upper_mark_eV": -0.5}}, "states_at_the_fermi_level_per_eV_per_atom": 0.42, "mean_states_per_eV_per_atom_in_ranges_from_the_fermi_level": {"−1.5 to 0 eV": 0.65, "−0.3 to 0 eV": 0.51, "0 to 0.3 eV": 0.43, "0 to 1.5 eV": 0.57}, "shares_at_the_fermi_level_percent": {"Sc 3d": 61, "Ga 4p": 28, "Cu 3d": 4, "Ga 4s": 2, "the rest": 6}, "states_at_the_fermi_level_per_eV_per_atom_of_its_element": {"Sc 3d": 0.62, "Cu 3d": 0.095, "Ga 4s": 0.016, "Ga 4p": 0.29}}, "structure": {"cell": {"a": 14.48, "b": 4.229, "c": 8.74, "beta": 127.08}, "sites": [["Sc", "2a", 0, 0, 0], ["Sc", "4i", 0.1434, 0, 0.452], ["Sc", "4i", 0.1455, 0, 0.8352], ["Cu", "4i", 0.3396, 0, 0.8356], ["Ga", "2d", 0, 0.5, 0.5], ["Ga", "4i", 0.264, 0, 0.2643], ["Ga", "4i", 0.498, 0, 0.1994]], "relaxed_in": "r²SCAN", "starting_structure": "a calculated one from the Alexandria database"}, "ground_state": {"method": "r²SCAN", "program": "our DFT code", "energy_above_hull_meV_per_atom": 32, "magnetic_order": "none"}, "notes_on_the_results": {"notes": ["Within 1.5 eV of the Fermi level the density of states, per eV and atom and averaged over about 0.1 eV, is highest (1.01) at +1.45 eV. Within 1.5 eV of the Fermi level it is lowest (0.36) at +0.45 eV."]}, "run_times": {"this_property": ["Our DFT code, r²SCAN single point with density of states (12 atoms, 9×9×9 k-mesh, 17×17×17 k-mesh for the density of states): 2.2 min on 16 vCPUs (AMD EPYC)."]}}